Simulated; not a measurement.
{"formula": "Bi6HfO8(PO4)2", "space_group": "C2", "property": "point defect", "of": {"defect": "interstitial H"}, "method": {"name": "DD-RSH-CAM supercell at one k-point, with the atoms held where r²SCAN left them after a search in PBEsol, and corrected for its size", "program": "VASP 6.6.1, with our DFT code for the band gap and the permittivities, and pydefect 0.10.1 for the correction", "known_error": "Hydrogen's levels were 0.13 eV from measured ones on average in eight semiconductors, though in wide gaps it came out deep where a shallow state is also seen."}, "notes": ["Charges from +1 to −1 were calculated, in a supercell of 75 atoms whose images lie 11.3 Å apart. There, at one mean-value k-point, away from Γ, VASP relaxed ten defect structures with PBEsol, and then, with r²SCAN, the best at each charge that the defect held. A relaxation stops, often at its first step in the second functional, once it is predicted to gain under 4 meV more in the first or 8 meV in the second, and that gain is counted. One that runs out of steps may have up to 50 meV left. The size correction (after Kumagai and Oba) uses a static permittivity of 19 to 47 by axis.", "Only its likeliest places were calculated, so a lower one may have been missed. Only the nearest neighbours are listed, so longer bonds may be left out.", "The remaining notes are on the crystal's structure and ground state.", "With spin–orbit coupling a gap in r²SCAN is usually too narrow, so it needn't be nearer the real one than the gap without."], "structure": {"cell": {"a": 15.581, "b": 5.458, "c": 11.429, "beta": 132.78}, "sites": [["Bi", "4c", 0.0089, 0, 0.3503], ["Bi", "4c", 0.1654, 0.4974, 0.6786], ["Bi", "4c", 0.1799, 0.5556, 0.0174], ["Hf", "2a", 0, 0.9827, 0], ["P", "4c", 0.1326, 0.4794, 0.2774], ["O", "2b", 0, 0.2493, 0.5], ["O", "2b", 0, 0.7638, 0.5], ["O", "4c", 0.0507, 0.6972, 0.166], ["O", "4c", 0.0683, 0.2427, 0.172], ["O", "4c", 0.1383, 0.4644, 0.4144], ["O", "4c", 0.1465, 0.7367, 0.8189], ["O", "4c", 0.1474, 0.2304, 0.8142], ["O", "4c", 0.1529, 0.9294, 0.058], ["O", "4c", 0.2486, 0.5017, 0.318]], "relaxed_in": "r²SCAN", "starting_structure": "a guess, made by putting other elements into another crystal's structure, and relaxing or resizing it with learned potentials"}, "values": {"host_band_gap_eV": 4.97, "stable_charges": [1, -1], "transition_levels": [{"charges": "+1/-1", "above_valence_band_eV": 4.46, "below_conduction_band_eV": 0.51}]}, "ground_state": {"method": "r²SCAN", "program": "our DFT code", "energy_above_hull_meV_per_atom": 0, "magnetic_order": "none"}, "notes_on_the_results": {"notes": ["VASP then ran DD-RSH-CAM on three of the defect's structures and on the perfect cell, with the atoms held. Those are the states that were stable in r²SCAN or might become so, and the hybrid hasn't tested any other charge. The valence-band top is the perfect cell's highest level, moved by r²SCAN's step from its k-point to the true top, and the gap of 5.0 eV is DD-RSH-CAM's by our DFT code. These values leave out spin–orbit coupling, which narrows the ground state's gap by 0.35 eV. DD-RSH-CAM's share of exact exchange falls from 100% at short range to 22% at long range, which is the inverse of the crystal's electronic permittivity, and is half way between at 0.4 Å. Where a band edge is made of d levels whose shell isn't full, DD-RSH-CAM's gap can be far too wide: by 1 to 3 eV in the monoxides from MnO to NiO (Liu et al., 2020, J. Phys.: Condens. Matter 32, 015502). In our tests it is 0.7 eV too wide in TiO₂, whose shell is empty, and in LiCoO₂, whose cobalt has no moment, it is 6.5 eV where HSE06 gives 4.2.", "As the Fermi level rises through the gap, the defect's charge goes from +1 to −1. (+1/−1) lies 4.46 eV above the valence-band top and 0.51 eV below the conduction-band bottom. It takes more than one electron at once (negative U), and there the charge 0 lies 0.50 eV higher by a hydrogen-like estimate.", "Counting from the valence-band top, the study from r²SCAN's energies, in HSE06's gap of 4.1 eV, has (+1/−1) at 3.46 eV. That puts (+1/−1) 0.65 eV below HSE06's conduction-band bottom.", "At a charge of +1, it has 1 O at 0.99 Å. At a charge of −1, it has 1 Hf at 1.93 Å, 1 Bi at 2.08 Å and 2 O at 2.25 to 2.30 Å.", "The remaining notes are on the crystal's structure and ground state.", "Without spin–orbit coupling, a wide gap in r²SCAN of an oxide of Bi is typically within about 10% of the measured edge of absorption."]}, "run_times": {"this_property": ["Our DFT code, r²SCAN DFPT permittivity and Born charges with their ground state (25 atoms, 24 k-points, further k-points of its own for the field's response): 23 s on 16 vCPUs (AMD EPYC).", "Our DFT code, RPA@r²SCAN dielectric matrix at one q-point with its ground state (25 atoms, 3 k-points, 1,488 empty bands, 150 eV screening cutoff): 75 s on 16 vCPUs (AMD EPYC).", "Our DFT code, DD-RSH-CAM single point (25 atoms, 24 k-points): 2.0 min on 16 vCPUs (AMD EPYC).", "Our DFT code, DD-RSH-CAM's screened stand-in single point with band energies (25 atoms, 24 k-points, bands at 1 k-point): 3.0 min on 16 vCPUs (AMD EPYC).", "Our DFT code, r²SCAN single point (25 atoms, 24 k-points): 18 s on 4 vCPUs (AMD EPYC).", "Our DFT code, HSE06 single point with band energies (25 atoms, 24 k-points, bands at 1 k-point): 2.7 min on 16 vCPUs (AMD EPYC).", "Our DFT code, r²SCAN single point with band energies (25 atoms, 72 k-points, bands at 4 k-points): 15 s on 16 vCPUs (AMD EPYC).", "Our DFT code, r²SCAN DFPT Γ-point phonons, permittivity and Born charges with their ground state (25 atoms, 24 k-points, further k-points of its own for the field's response): 1.8 min on 16 vCPUs (AMD EPYC).", "Our DFT code, r²SCAN DFPT Γ-point phonons with their ground state (25 atoms, 120 k-points): 4.3 min on 16 vCPUs (AMD EPYC).", "pydefect, finite-size charge corrections, 12 runs: 2 to 3 s each on 4 vCPUs, summing to 29 s.", "Its runs, timed or not, include those on the perfect crystal, and the semilocal search for the defect's structures."]}}